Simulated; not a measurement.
{"formula": "DyCl3", "space_group": "Cmcm", "property": "Seebeck coefficient against doping and temperature", "of": {"carriers": "holes"}, "method": {"name": "Boltzmann equation at a constant relaxation time, on r²SCAN's bands with spin–orbit coupling and without rVV10", "program": "VASP 6.6.1 and BoltzTraP2 26.3.1", "known_error": "In our only tests with gaps over 1 eV in r²SCAN, on three oxides and TiCoSb, whose gaps reach 2.2 eV, it fell short of all 14 measured coefficients, typically by a third. Our checks add no k-points between the lines that a note describes, so a value can occasionally be off by several times what they show, above all where many bands cross near an edge, as in a supercell."}, "notes": ["The bands are VASP's, with its own PAW files, since our DFT code can't give spin–orbit coupling with the PAW files that we made to hold 4f in the core. So their gap without the coupling can differ from the ground state's.", "Each mass is that of one parabolic band with as many holes and the same conductivity or Seebeck coefficient.", "The values without an axis are for grains of all orientations side by side.", "While one sign of carrier conducts, the coefficient depends on how the relaxation time changes with energy, and not on its length. The second set of values has scattering in proportion to the density of states, which in doped crystals missed measurements by more, nearly always falling short, and sometimes had the wrong sign.", "Doping only moves the Fermi level in the static crystal's bands, which is crude at 10²¹ per cm³. Phonon drag and polarons are left out, and whether the crystal can be so doped or so heated isn't calculated.", "The remaining notes are on the crystal's structure and ground state.", "Dy is calculated as trivalent, with its 4f electrons held in the core, so their moment and levels are left out. Its PAW file is pslibrary's, regenerated with an added f projector that was set by agreement with VASP.", "The gap in r²SCAN+rVV10 is usually too narrow, but the 4f levels that are left out, above all Pr's and Tb's, can really lie inside a wide gap, and make the real one narrower still."], "caution": "Some of these results are doubtful; see the notes after them.", "values": {"net_doping_per_cm3": [1e+18, 1e+19, 1e+20, 1e+21], "seebeck_coefficient_microvolt_per_K": {"300 K": [575, 378, 190, 62], "600 K": [672, 474, 280, 114], "900 K": [731, 533, 337, 158]}, "seebeck_coefficient_with_scattering_by_density_of_states_microvolt_per_K": {"300 K": [522, 325, 140, 23], "600 K": [610, 412, 218, 57], "900 K": [664, 465, 269, 91]}, "seebeck_coefficient_by_axis_microvolt_per_K": {"a": {"300 K": [604, 406, 219, 83], "600 K": [716, 518, 324, 157], "900 K": [788, 590, 394, 213]}, "b": {"300 K": [568, 370, 180, 20], "600 K": [644, 446, 250, 83], "900 K": [713, 515, 320, 160]}, "c": {"300 K": [572, 375, 188, 62], "600 K": [669, 471, 276, 108], "900 K": [722, 524, 327, 144]}}, "conductivity_over_relaxation_time_1e18_per_ohm_m_s": {"300 K": [0.022, 0.22, 2.1, 16], "600 K": [0.018, 0.18, 1.8, 15], "900 K": [0.015, 0.15, 1.5, 13]}, "conductivity_over_relaxation_time_by_axis_1e18_per_ohm_m_s": {"a": {"300 K": [0.0061, 0.061, 0.63, 7.1], "600 K": [0.0067, 0.067, 0.68, 7.2], "900 K": [0.0071, 0.071, 0.71, 7.3]}, "b": {"300 K": [0.0079, 0.079, 0.75, 4.0], "600 K": [0.0057, 0.057, 0.54, 3.3], "900 K": [0.0042, 0.041, 0.4, 3.0]}, "c": {"300 K": [0.053, 0.53, 5.0, 38], "600 K": [0.043, 0.43, 4.2, 34], "900 K": [0.035, 0.35, 3.4, 28]}}, "fermi_level_below_the_valence_band_top_eV": {"300 K": [-0.11, -0.05, 0.02, 0.16], "600 K": [-0.28, -0.16, -0.03, 0.14], "900 K": [-0.48, -0.3, -0.12, 0.1]}, "conductivity_mass_in_electron_masses": {"300 K": [1.3, 1.3, 1.3, 1.7], "600 K": [1.5, 1.5, 1.6, 1.9], "900 K": [1.8, 1.8, 1.9, 2.2]}, "seebeck_mass_in_electron_masses": {"300 K": [1.9, 1.9, 1.9, 2.1], "600 K": [2.0, 2.0, 2.0, 2.1], "900 K": [2.1, 2.1, 2.1, 2.2]}, "highest_power_factor_over_relaxation_time_1e10_W_per_m_K2_s": {"300 K": 8.2, "600 K": 20, "900 K": 32}, "doping_at_that_power_factor_per_cm3": {"300 K": 2e+20, "600 K": 6e+20, "900 K": 1e+21}, "seebeck_coefficient_at_that_power_factor_microvolt_per_K": {"300 K": 139, "600 K": 150, "900 K": 158}, "gap_of_these_bands_eV": 3.99}, "structure": {"cell": {"a": 3.781, "b": 11.759, "c": 8.444}, "sites": [["Dy", "4c", 0, 0.2427, 0.25], ["Cl", "4c", 0, 0.5848, 0.25], ["Cl", "8f", 0, 0.1477, 0.5664]], "relaxed_in": "r²SCAN+rVV10", "starting_structure": "a measured one from the Crystallography Open Database"}, "ground_state": {"method": "r²SCAN+rVV10", "program": "our DFT code", "energy_above_hull_meV_per_atom": 0, "magnetic_order_without_4f_moments": "none"}, "notes_on_the_results": {"notes": ["The bands have a gap of 3.99 eV, against a gap of 4.02 eV without spin–orbit coupling. The 4f electrons of Dy are held in the core. That leaves out their moments, which would scatter the carriers, and their levels, which may lie in the gap and trap them.", "Within 0.3 eV of their top, the valence bands have maxima at Γ (one valley) and at the zone-boundary point k = (0, 1, 0) (one valley, 0.27 eV lower). Here k is in the reciprocal axes of the conventional cell. Valleys with a barrier of under 15 meV between them count as one. Where two bands cross, the interpolation can make the crossing look like a valley.", "The sums count the calculated bands' states within 1.2 eV of the band edges, with BoltzTraP2's limit on the Fermi function's argument (fd._FD_XMAX) set to 60. For the second set, our script finds the mean squared velocity at each energy in bins of 0.005 meV, on up to eight randomly shifted k-meshes.", "BoltzTraP2 interpolated the bands from 541 k-points that symmetry leaves distinct, and misses further points near the edges by about 1 meV. The crystal's lattice planes lie up to 8.4 Å apart, so each k-point near a band edge was put on a line of 16 across the zone, at right angles to those planes. As a check, the sums were repeated with lines of half as many, and with a Fourier series that is smoother from one line to the next, each time with other random shifts. That changes the given tables of Seebeck coefficients and conductivities by 1% or less, with a coefficient's size taken as at least 86 μV/K and at most 500.", "The highest power factor is sought among the dopings of 10¹⁷ to 10²¹ per cm³ that give the coefficient the carriers' own sign, and leave the Fermi level within 0.5 eV of the gap. At 900 K it is still rising at one of those limits."]}, "run_times": {"this_property": ["VASP, r²SCAN single point, 2 runs (8 atoms): 40 s (45 k-points, light settings) and 88 s (120 k-points) on 4 vCPUs.", "VASP, r²SCAN single point with band energies (8 atoms, 48 k-points, bands at 91 k-points): 3.0 min on 4 vCPUs (AMD EPYC).", "VASP, r²SCAN+SOC single point with band energies, 5 runs (8 atoms, 48 k-points): from 6.7 min (bands at 32 k-points) to 15 min (bands at 193 k-points) on 16 vCPUs, summing to 56 min.", "BoltzTraP2, band interpolation and Boltzmann transport, 3 runs (8 atoms, 9 bands): from 16 s to 24 s (both of those: 541 irreducible k-points) on 4 vCPUs (AMD EPYC), summing to 59 s.", "BoltzTraP2, band interpolation and search for valleys (8 atoms, 9 bands, 161 irreducible k-points): 2 s on 4 vCPUs (Intel Xeon).", "Together these used 15 vCPU-hours."]}}